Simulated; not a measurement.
{"formula": "RbPu(AsO4)2", "space_group": "P-1", "property": "magnetic ground state among collinear orders", "method": {"name": "r²SCAN", "program": "dft", "known_error": "On compounds of Ce, Yb and the actinides in our tests, it told rightly whether a magnet has a net moment or is an antiferromagnet in 29 of 41, and gave moments to 30 of 43 that have no magnetic order."}, "notes": ["The moments are spins alone, and a site's is that within a sphere whose radius is about 0.4 of its atom's shortest bond.", "A label such as O2 counts that element's sites, in the structure's order.", "The values with spin–orbit coupling rest on a further run, with no atom moved and the spins started along c. All the others leave it out. A small change in an actinide's spin doesn't show that the coupling matters little.", "A partly filled 5f shell has several states in r²SCAN, and a calculation can end in one that is up to 0.1 eV per atom above the lowest, with another gap and another ranking of the magnetic orders. An order of the 5f electrons can distort a crystal far more here than it really does: in our tests it strained a cubic one by 3.5%.", "The moments on plutonium are the spins alone, without the orbital moment, which opposes the spin and is usually as large or larger. The real moments on plutonium, and their order, may be quite different, or they may vanish.", "r²SCAN puts the filled 5f levels of plutonium too high and the empty ones too low, so the real gap may be much wider than r²SCAN's, as it was by 1.5 to 2 eV in our tests of three dioxides."], "caution": "Some of these results are doubtful; see the notes after them.", "structure": {"cell": {"a": 5.205, "b": 5.471, "c": 9.05, "alpha": 73.45, "beta": 76.34, "gamma": 62.73}, "sites": [["Rb", "1a", 0, 0, 0], ["Pu", "1h", 0.5, 0.5, 0.5], ["As", "2i", 0.2022, 0.22, 0.2928], ["O", "2i", 0.1666, 0.5855, 0.6956], ["O", "2i", 0.2424, 0.8773, 0.3536], ["O", "2i", 0.3098, 0.2822, 0.438], ["O", "2i", 0.3631, 0.2815, 0.1178]], "relaxed_in": "r²SCAN", "starting_structure": "a calculated one from the Alexandria database"}, "values": {"magnetic_order": "antiferromagnetic", "kind_of_order_is_decided_in_this_method": false, "net_moment_μB_per_formula_unit": 0.0, "site_moments_μB": {"Pu": [2.76, -2.76], "O2": [0.04, -0.04]}, "with_spin_orbit": {"sizes_of_spin_moments_μB": {"Pu": 2.59}}, "without_it_on_the_same_k_points": {"sizes_of_spin_moments_μB": {"Pu": 2.76}}, "list_of_orders": [{"order": "spins opposed in half of the Pu–Pu pairs at 5.33 Å and all at 8.88 Å", "energy_meV_per_magnetic_atom": -35}, {"order": "the ground state's order (spins opposed in half of the Pu–Pu pairs at 5.33 Å and none at 8.88 Å)", "energy_meV_per_magnetic_atom": -35}, {"order": "parallel spins", "energy_meV_per_magnetic_atom": 0}, {"order": "spins opposed in none of the Pu–Pu pairs at 5.33 Å and all at 8.88 Å", "energy_meV_per_magnetic_atom": 0.0}, {"order": "spins opposed in all of the Pu–Pu pairs at 5.33 Å and none at 8.88 Å", "energy_meV_per_magnetic_atom": 2.1}]}, "ground_state": {"method": "r²SCAN", "program": "dft", "energy_above_hull_meV_per_atom": 42}, "notes_on_the_results": {"notes": ["By their coarse meshes of k-points, the list's energies can be several meV off.", "The crystal's relaxation began in space group R-3m with 12 atoms in the primitive cell, and didn't keep that symmetry.", "The magnetic order is undecided, since the states that were compared may fill their orbitals differently. The values are for the one that ends lowest. Spins are opposed in all of the Pu–Pu pairs at 5.20 Å and in none at 5.47 Å. The spins form alternating (100) layers, 4.6 Å apart.", "This is the lowest state found from 13 collinear starts. The list's distances and energies, per Pu, are from rougher runs with fewer k-points, on one structure from earlier in the search, far from the final one. With the two compared states relaxed and with the full k-points, this state lies 39 meV per Pu below parallel spins. The order that is lowest in the list ends 333 meV per Pu above this one. The list leaves out further states, from +2.1 up.", "The starting structure's symmetry leaves electrons in a partly filled degenerate level, so strains that split it were tried too, and led to this state. Parallel spins weren't found with it split alike, so the difference between the two isn't a coupling of spins alone.", "Spin–orbit coupling, which the search of orders leaves out, splits an f shell's levels by itself, so the real crystal may gain nothing by distorting."]}}